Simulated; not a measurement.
{"formula": "Ca2Rh3Au", "space_group": "R-3m", "property": "magnetic moments under pressure", "method": {"name": "r²SCAN, from cells of slightly less and more volume with the shape and atoms relaxed, at 0 K", "program": "dft", "known_error": "In our tests of r²SCAN on three strongly magnetic metals, the net moment's fall with pressure was within 12% of the measured one in two of them, but three times too small in YFe₂, and in 29 crystals whose d ln m/d ln V was 1 or more, another meta-GGA found no magnetic order in half, and typically differed by a factor of two in the rest."}, "notes": ["The values leave out spin–orbit coupling."], "caution": "The crystal's structure or ground state is in some doubt; see the notes after the results.", "values": {"log_moment_slope_with_log_volume": 5.37, "hydrostatic_bulk_modulus_GPa": 123}, "structure": {"cell": {"a": 5.353, "c": 13.314}, "sites": [["Ca", "6c", 0, 0, 0.3783], ["Rh", "9d", 0.5, 0, 0.5], ["Au", "3a", 0, 0, 0]], "relaxed_in": "r²SCAN", "starting_structure": "a guess, made by putting other elements into another crystal's structure, and relaxing or resizing it with learned potentials"}, "ground_state": {"method": "r²SCAN", "program": "dft", "energy_above_hull_meV_per_atom": 1, "magnetic_order": "antiferromagnetic"}, "notes_on_the_results": {"notes": ["With 2% less and more volume (steps of 0.02 in ln V), and the shape and atoms relaxed, in the same magnetic order, the pressure changes by +2.57 and −2.33 GPa, which is a bulk modulus of 123 GPa. Each 1% of volume changes a by 0.30% and c by 0.40%.", "The integral of the spin density's size, which is 0.17 μB per atom, changes by −10.87% when squeezed and by +10.60% when stretched, so d ln m/d ln V is 5.37.", "The remaining notes are on the crystal's structure and ground state.", "Only some starts reach its moments, and DFT often gives such a metal moments that the real one lacks, so this one's may not be real."]}, "run_times": {"this_property": ["r²SCAN relaxation in a fixed cell, 5 runs (12 atoms, 500 k-points, spin-polarised): from 14 s (1 step) to 71 s (3 steps) on 16 vCPUs, summing to 3.2 min."]}}